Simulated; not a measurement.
{"formula": "CaCoSnO4", "space_group": "Imma", "property": "a calculation that gave no result", "of": {"calculation": "magnetocrystalline anisotropy", "settings": {"functional": "r2SCAN", "self-consistent": false}}, "method": {"name": "magnetocrystalline anisotropy, for the crystal as relaxed in r²SCAN+U (U = 2.3 eV on Co)", "program": "dft"}, "notes": ["The remaining notes are on the crystal's structure and ground state.", "In our tests on oxides, the gap in r²SCAN with a U missed measured ones by 0.5 eV on average, and was about as often too wide as too narrow.", "r²SCAN+U can choose the wrong magnetic order, or give one to a crystal that really has none."], "structure": {"cell": {"a": 6.32, "b": 6.333, "c": 9.224}, "sites": [["Ca", "4e", 0, 0.25, 0.6359], ["Co", "4c", 0.25, 0.25, 0.25], ["Sn", "4a", 0, 0, 0], ["O", "8h", 0, 0.0285, 0.2211], ["O", "8i", 0.2182, 0.25, 0.0076]], "relaxed_in": "r²SCAN+U (U = 2.3 eV on Co)", "starting_structure": "a calculated one from the Alexandria database"}, "ground_state": {"method": "r²SCAN+U", "program": "dft", "energy_above_hull_meV_per_atom": 57, "magnetic_order": "antiferromagnetic"}, "notes_on_the_results": {"notes": ["The anisotropy is not settled, since the spins' response to spin–orbit coupling comes out unstable. An unstable response may be the method's fault, or the calculated collinear order may be no minimum."]}, "run_times": {"this_calculation": ["r²SCAN single point with force-theorem magnetic anisotropy, stopped by an error, 3 runs (28 atoms, 24 k-points, spin-polarised): 52 s to 1.8 min each on 16 vCPUs, summing to 4.5 min."]}}